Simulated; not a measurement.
{"material": "ZrN on Ge(110)", "family": "metallic compounds on silicon and germanium", "design": {"semiconductor": "Ge", "face": "(110)", "contact": "ZrN"}, "name": "ZrN on Ge(110)", "semiconductor": "Ge", "semiconductor_face": "(110)", "contact": "ZrN", "contact_structure": "rock salt", "contact_space_group": "Fm-3m", "spin": "none, so any magnetic order is left out", "terminating_element": null, "segregated_element": null, "method": "Periodic cells of alternating semiconductor and contact, each with two interfaces and its own orientation of the contact, which takes the strain. The learned potential PET-MAD chose each cell's endings and arrangement. Our DFT code then relaxed all but the semiconductor's middle in r²SCAN (PAW, 480 eV). A barrier joins r²SCAN's Fermi level to the bulk's HSE06 band edges through the electrostatic potential in that middle, with spin–orbit coupling in the valence edge. It and the interface energy are means of the cell's two interfaces. The interface energy is against the bulk semiconductor and the strained contact, whose strain energy is the learned potential's, at the chemical potentials given, which are in the middle of any range that is left free, and against the pure element for any added atoms. That with no reservoir has each cell at the potentials that favour it least, of those that the two crystals allow. A relaxation has settled once its forces are under 0.12 eV/Å and the next step promises under 0.03 eV, or once they are under 0.35 eV/Å and two steps have gained under 0.03 eV.", "check_against_measurements": {"summary": "This method failed its comparison with measurements on such contacts. Against published barriers of 12 compound contacts on Si and Ge, half of them sputtered nitrides and most with one reading, it was 0.30 eV off (root mean square). The difference between two contacts was 0.36 eV off, which is worse than the 0.26 eV of predicting none, and had the right sign in only 7 of 18 pairs that differ by 0.2 eV or more. Three of the nitrides, including the worst miss, had an amorphous layer at the interface, which the calculation lacks, but it fails without them too. SiGe and interface energies are unchecked. So these values are this method's, and aren't known to be a real contact's.", "properties": {}}, "known_limit": "In the comparison with measurements, six of the seven contacts on Ge whose electron barriers were calculated under 0.35 eV measure 0.49 to 0.60 eV. So a low calculated electron barrier on Ge, or a high one for holes, is probably not a real contact's.", "notes": ["every interface is clean and at 0 K; the search lets the outer 3 to 4 Å of each crystal mix, which for a reactive metal can take up most or all of the contact, as that may be only 11 Å thick", "the search is short and can miss the lowest arrangement, and the barriers have no image lowering or band bending", "the k-mesh is shifted to leave out the zone's centre, so states at a band's very edge aren't sampled; a negative barrier means that the Fermi level lies in the band, and its size is rough", "VASP supplied the band edges' small steps from the k-mesh to the true extrema, and the spin–orbit shift"], "caution": "Some of these results are doubtful; see the notes after them.", "electron_barrier_eV": 0.69, "hole_barrier_eV": -0.04, "hse06_band_gap_eV": 0.65, "interface_energy_J_per_m2": 1.38, "interface_energy_with_no_reservoir_J_per_m2": 2.02, "values_are": "means over the cells", "cells_without_a_result": 0, "barrier_standard_error_eV": 0.07, "barrier_standard_error_is": "from the 0.14 eV by which such a contact's cells usually scatter", "chemical_potentials_against_the_elements_eV": {"Ge": 0.0, "Zr": -1.94, "N": -1.94}, "cells": [{"contact_face": "(100)", "contact_strains_percent": [1.1, -4.7], "area_angstrom2": 91.1, "formula": "Ge104N54Zr54", "electron_barrier_eV": 0.83, "hole_barrier_eV": -0.18, "interface_energy_J_per_m2": 1.16, "k_mesh": [4, 4, 1], "largest_force_eV_per_angstrom": 0.071, "relaxation_settled": true, "thickest_mixed_layer_angstrom": 0.0, "contact_atoms": 108, "contact_atoms_over_3.6_angstrom_from_the_semiconductors": 73, "structure_from_the_learned_potential": {"lattice_angstrom": [[8.027, 5.676, 0.0], [-8.027, 5.676, 0.0], [2.101, 0.123, 41.354]], "species": ["N", "Zr", "Zr", "Zr", "Zr", "N", "N", "Zr", "Zr", "N", "Zr", "N", "N", "Zr", "Zr", "N", "N", "N", "N", "N", "N", "N", "N", "N", "N", "N", "N", "Zr", "Zr", "Zr", "Zr", "Zr", "Zr", "Zr", "Zr", "Zr", "Ge", "Ge", "Ge", "Ge", "Ge", "Ge", "Ge", "Ge", "Ge", "Ge", "Ge", "Ge", "Ge", "Ge", "Ge", "Ge", "Ge", "Ge", "Ge", "Ge", "Ge", "Ge", "Ge", "Ge", "Ge", "Ge", "Ge", "Ge", "Ge", "Ge", "Ge", "Ge", "Ge", "Ge", "Ge", "Ge", "Ge", "Ge", "Ge", "Ge", "Ge", "Ge", "Ge", "Ge", "Ge", "Ge", "Ge", "Ge", "Ge", "Ge", "Ge", "Ge", "Ge", "Ge", "Ge", "Ge", "Ge", "Ge", "Ge", "Ge", "Ge", "Ge", "Ge", "Ge", "Ge", "Ge", "Ge", "Ge", "Ge", "Ge", "Ge", "Ge", "Ge", "Ge", "Ge", "Ge", "Ge", "Ge", "Ge", "Ge", "Ge", "Ge", "Ge", "Ge", "Ge", "Ge", "Ge", "Ge", "Ge", "Ge", "Ge", "Ge", "Ge", "Ge", "Ge", "Ge", "Ge", "Ge", "Ge", "Ge", "Ge", "Ge", "Ge", "Ge", "Zr", "Zr", "Zr", "Zr", "Zr", "Zr", "Zr", "Zr", "Zr", "N", "N", "N", "N", "N", "N", "N", "N", "N", "N", "N", "N", "N", "Zr", "N", "Zr", "Zr", "Zr", "N", "N", "Zr", "Zr", "N", "Zr", "N", "Zr", "Zr", "N", "N", "N", "N", "N", "N", "N", "N", "N", "Zr", "Zr", "Zr", "Zr", "Zr", "Zr", "Zr", "Zr", "Zr", "N", "N", "N", "N", "N", "N", "N", "N", "N", "Zr", "Zr", "Zr", "Zr", "Zr", "Zr", "Zr", "Zr", "Zr"], "cartesian_positions_angstrom": [[2.773, 8.886, -17.134], [5.891, 4.792, -17.226], [-3.914, 7.94, -17.228], [-5.698, 5.408, -17.225], [-0.352, 1.648, -17.223], [0.097, 10.776, -17.154], [-0.794, 3.843, -17.134], [0.55, 8.568, -17.221], [1.427, 4.163, -17.22], [1.883, 1.954, -17.154], [-3.025, 3.527, -17.215], [-1.686, 8.253, -17.141], [3.666, 4.476, -17.138], [-1.239, 6.038, -17.202], [3.216, 6.691, -17.198], [-3.47, 5.726, -17.111], [5.45, 7.002, -17.107], [0.99, 6.364, -17.08], [-3.025, 3.526, -15.029], [1.453, 4.169, -15.011], [0.526, 8.562, -15.008], [-3.909, 7.927, -14.982], [5.892, 4.801, -14.981], [-5.727, 5.43, -14.958], [-0.319, 1.625, -14.957], [-1.258, 6.047, -14.94], [3.235, 6.681, -14.94], [1.891, 1.944, -14.866], [0.089, 10.789, -14.862], [-3.48, 5.722, -14.806], [5.457, 7.008, -14.797], [-1.681, 8.254, -14.808], [0.989, 6.364, -14.766], [3.664, 4.472, -14.791], [2.76, 8.892, -14.64], [-0.782, 3.836, -14.632], [-3.956, 4.346, -12.155], [-2.065, 2.754, -12.146], [2.013, 2.819, -12.134], [-0.007, 9.961, -12.124], [-2.037, 8.471, -12.029], [4.046, 4.321, -12.018], [0.07, 4.347, -12.034], [1.94, 8.435, -12.026], [2.001, 1.444, -10.09], [0.011, 11.339, -10.085], [-4.053, 5.664, -10.07], [-1.965, 1.439, -10.064], [-2.038, 7.089, -10.037], [4.044, 5.695, -10.026], [-0.021, 5.695, -10.014], [2.025, 7.086, -10.009], [2.015, 2.821, -8.047], [-2.001, 2.836, -8.041], [-0.005, 9.955, -8.049], [-2.006, 8.507, -8.03], [-4.014, 4.265, -8.046], [4.019, 4.265, -8.03], [2.001, 8.521, -8.02], [0.01, 4.256, -8.025], [2.007, 7.095, -6.02], [-2.007, 7.095, -6.02], [6.02, 7.095, -6.02], [-6.02, 7.095, -6.02], [-4.013, 5.676, -6.02], [0.0, 0.0, -6.02], [0.0, 5.676, -6.02], [4.013, 5.676, -6.02], [-4.013, 4.257, -4.013], [0.0, 9.932, -4.013], [0.0, 4.257, -4.013], [4.013, 4.257, -4.013], [-2.007, 8.514, -4.013], [2.007, 2.838, -4.013], [2.007, 8.514, -4.013], [-2.007, 2.838, -4.013], [-2.007, 7.095, -2.007], [-6.02, 7.095, -2.007], [2.007, 7.095, -2.007], [6.02, 7.095, -2.007], [-8.027, 5.676, -2.007], [4.013, 5.676, -2.007], [-4.013, 5.676, -2.007], [0.0, 5.676, -2.007], [0.0, 9.932, 0.0], [4.013, 4.257, 0.0], [-4.013, 4.257, 0.0], [0.0, 4.257, 0.0], [2.007, 2.838, 0.0], [-2.007, 2.838, 0.0], [-2.007, 8.514, 0.0], [2.007, 8.514, 0.0], [-6.02, 7.095, 2.007], [6.02, 7.095, 2.007], [-2.007, 7.095, 2.007], [2.007, 7.095, 2.007], [4.013, 5.676, 2.007], [0.0, 5.676, 2.007], [-8.027, 5.676, 2.007], [-4.013, 5.676, 2.007], [4.013, 4.257, 4.013], [0.0, 4.257, 4.013], [0.0, 9.932, 4.013], [-4.013, 4.257, 4.013], [-2.007, 2.838, 4.013], [2.007, 8.514, 4.013], [2.007, 2.838, 4.013], [-2.007, 8.514, 4.013], [6.02, 7.095, 6.02], [2.007, 7.095, 6.02], [-6.02, 7.095, 6.02], [-2.007, 7.095, 6.02], [0.0, 5.676, 6.02], [-4.013, 5.676, 6.02], [4.013, 5.676, 6.02], [0.0, 0.0, 6.02], [4.017, 4.257, 8.024], [1.997, 8.518, 8.018], [0.001, 4.254, 8.03], [-2.011, 2.838, 8.036], [-0.006, 9.953, 8.048], [-4.022, 4.269, 8.05], [-2.006, 8.5, 8.039], [2.01, 2.823, 8.049], [2.0, 7.072, 10.003], [4.026, 5.692, 10.017], [-0.041, 5.677, 10.034], [-1.972, 1.424, 10.046], [-2.046, 7.089, 10.055], [0.019, 11.345, 10.078], [-4.051, 5.651, 10.087], [2.013, 1.444, 10.092], [1.933, 8.436, 12.002], [4.065, 4.316, 12.008], [0.069, 4.345, 12.078], [-2.017, 8.472, 12.055], [-0.012, 9.958, 12.096], [-2.086, 2.73, 12.118], [-3.984, 4.308, 12.164], [1.995, 2.802, 12.157], [-0.923, 3.648, 14.636], [2.626, 8.705, 14.677], [3.538, 4.275, 14.752], [0.85, 6.166, 14.767], [5.322, 6.816, 14.772], [-1.812, 8.056, 14.838], [-3.616, 5.531, 14.837], [1.76, 1.764, 14.859], [-0.045, 10.603, 14.862], [3.091, 6.49, 14.935], [-1.399, 5.859, 14.94], [-0.453, 1.436, 14.946], [-5.858, 5.242, 14.962], [-4.03, 7.732, 14.969], [5.769, 4.605, 14.984], [0.396, 8.37, 14.996], [1.318, 3.977, 15.018], [-3.17, 3.325, 15.024], [0.857, 6.17, 17.084], [5.317, 6.808, 17.096], [-3.604, 5.534, 17.129], [3.534, 4.285, 17.133], [3.085, 6.493, 17.193], [1.751, 1.765, 17.146], [-1.37, 5.845, 17.211], [-0.486, 1.456, 17.22], [-3.156, 3.331, 17.218], [-1.817, 8.062, 17.153], [2.64, 8.692, 17.134], [1.297, 3.971, 17.222], [0.417, 8.376, 17.223], [-0.926, 3.651, 17.131], [5.757, 4.602, 17.227], [-0.035, 10.586, 17.16], [-5.833, 5.22, 17.23], [-4.047, 7.752, 17.23], [-3.154, 3.334, 19.528], [-1.37, 5.856, 19.529], [0.414, 8.379, 19.534], [-0.48, 1.444, 19.534], [1.304, 3.966, 19.529], [3.088, 6.488, 19.526], [-5.83, 5.224, 19.535], [-4.046, 7.75, 19.536], [5.764, 4.595, 19.535], [1.75, 1.76, 19.523], [3.534, 4.285, 19.529], [5.316, 6.804, 19.524], [-3.601, 5.541, 19.521], [-1.818, 8.063, 19.525], [-0.034, 10.588, 19.525], [-0.926, 3.651, 19.539], [0.858, 6.173, 19.522], [2.641, 8.692, 19.536], [-0.924, 3.65, 21.828], [0.861, 6.171, 21.826], [2.644, 8.695, 21.825], [1.751, 1.76, 21.823], [3.535, 4.281, 21.823], [5.318, 6.804, 21.829], [-3.599, 5.54, 21.82], [-1.815, 8.065, 21.82], [-0.032, 10.586, 21.821], [-4.046, 7.751, 21.833], [5.764, 4.601, 21.829], [-0.48, 1.445, 21.834], [-1.369, 5.857, 21.832], [0.413, 8.377, 21.83], [-5.83, 5.227, 21.833], [1.305, 3.969, 21.816], [3.089, 6.489, 21.834], [-3.155, 3.333, 21.817]]}, "structure_relaxed_in_r2scan": {"lattice_angstrom": [[8.027, 5.676, 0.0], [-8.027, 5.676, 0.0], [2.099, 0.128, 41.321]], "species": ["N", "Zr", "Zr", "Zr", "Zr", "N", "N", "Zr", "Zr", "N", "Zr", "N", "N", "Zr", "Zr", "N", "N", "N", "N", "N", "N", "N", "N", "N", "N", "N", "N", "Zr", "Zr", "Zr", "Zr", "Zr", "Zr", "Zr", "Zr", "Zr", "Ge", "Ge", "Ge", "Ge", "Ge", "Ge", "Ge", "Ge", "Ge", "Ge", "Ge", "Ge", "Ge", "Ge", "Ge", "Ge", "Ge", "Ge", "Ge", "Ge", "Ge", "Ge", "Ge", "Ge", "Ge", "Ge", "Ge", "Ge", "Ge", "Ge", "Ge", "Ge", "Ge", "Ge", "Ge", "Ge", "Ge", "Ge", "Ge", "Ge", "Ge", "Ge", "Ge", "Ge", "Ge", "Ge", "Ge", "Ge", "Ge", "Ge", "Ge", "Ge", "Ge", "Ge", "Ge", "Ge", "Ge", "Ge", "Ge", "Ge", "Ge", "Ge", "Ge", "Ge", "Ge", "Ge", "Ge", "Ge", "Ge", "Ge", "Ge", "Ge", "Ge", "Ge", "Ge", "Ge", "Ge", "Ge", "Ge", "Ge", "Ge", "Ge", "Ge", "Ge", "Ge", "Ge", "Ge", "Ge", "Ge", "Ge", "Ge", "Ge", "Ge", "Ge", "Ge", "Ge", "Ge", "Ge", "Ge", "Ge", "Ge", "Ge", "Ge", "Ge", "Zr", "Zr", "Zr", "Zr", "Zr", "Zr", "Zr", "Zr", "Zr", "N", "N", "N", "N", "N", "N", "N", "N", "N", "N", "N", "N", "N", "Zr", "N", "Zr", "Zr", "Zr", "N", "N", "Zr", "Zr", "N", "Zr", "N", "Zr", "Zr", "N", "N", "N", "N", "N", "N", "N", "N", "N", "Zr", "Zr", "Zr", "Zr", "Zr", "Zr", "Zr", "Zr", "Zr", "N", "N", "N", "N", "N", "N", "N", "N", "N", "Zr", "Zr", "Zr", "Zr", "Zr", "Zr", "Zr", "Zr", "Zr"], "cartesian_positions_angstrom": [[2.773, 8.874, -17.105], [5.891, 4.783, -17.184], [-3.916, 7.927, -17.184], [-5.698, 5.411, -17.188], [-0.352, 1.624, -17.184], [0.093, 10.766, -17.119], [-0.794, 3.835, -17.108], [0.555, 8.551, -17.171], [1.424, 4.163, -17.163], [1.882, 1.95, -17.118], [-3.025, 3.518, -17.156], [-1.685, 8.241, -17.119], [3.66, 4.473, -17.121], [-1.227, 6.038, -17.155], [3.205, 6.675, -17.145], [-3.466, 5.72, -17.077], [5.443, 6.99, -17.079], [0.99, 6.355, -17.126], [-3.024, 3.514, -15.008], [1.449, 4.195, -14.978], [0.528, 8.518, -14.975], [-3.912, 7.917, -14.942], [5.891, 4.793, -14.945], [-5.73, 5.424, -14.912], [-0.32, 1.613, -14.91], [-1.236, 6.036, -14.902], [3.214, 6.675, -14.903], [1.889, 1.932, -14.817], [0.091, 10.779, -14.822], [-3.49, 5.707, -14.738], [5.467, 7.003, -14.718], [-1.692, 8.246, -14.775], [0.987, 6.356, -14.478], [3.673, 4.46, -14.757], [2.756, 8.888, -14.634], [-0.782, 3.825, -14.626], [-4.015, 4.274, -12.16], [-2.011, 2.803, -12.153], [2.034, 2.81, -12.117], [-0.02, 9.96, -12.108], [-2.036, 8.423, -12.029], [4.056, 4.355, -12.021], [0.116, 4.414, -12.058], [1.888, 8.342, -12.053], [2.006, 1.434, -10.074], [0.012, 11.337, -10.072], [-4.057, 5.638, -10.079], [-1.959, 1.448, -10.07], [-2.039, 7.06, -10.023], [4.045, 5.708, -10.014], [-0.011, 5.686, -9.984], [2.014, 7.077, -9.979], [2.019, 2.83, -8.042], [-2.003, 2.841, -8.037], [-0.01, 9.94, -8.04], [-2.013, 8.506, -8.029], [-4.016, 4.254, -8.038], [4.023, 4.261, -8.024], [2.0, 8.532, -8.01], [0.007, 4.237, -8.009], [2.007, 7.095, -6.02], [-2.007, 7.095, -6.02], [6.02, 7.095, -6.02], [-6.02, 7.095, -6.02], [-4.013, 5.676, -6.02], [0.0, 0.0, -6.02], [0.0, 5.676, -6.02], [4.013, 5.676, -6.02], [-4.013, 4.257, -4.013], [0.0, 9.932, -4.013], [0.0, 4.257, -4.013], [4.013, 4.257, -4.013], [-2.007, 8.514, -4.013], [2.007, 2.838, -4.013], [2.007, 8.514, -4.013], [-2.007, 2.838, -4.013], [-2.007, 7.095, -2.007], [-6.02, 7.095, -2.007], [2.007, 7.095, -2.007], [6.02, 7.095, -2.007], [-8.027, 5.676, -2.007], [4.013, 5.676, -2.007], [-4.013, 5.676, -2.007], [0.0, 5.676, -2.007], [0.0, 9.932, 0.0], [4.013, 4.257, 0.0], [-4.013, 4.257, 0.0], [0.0, 4.257, 0.0], [2.007, 2.838, 0.0], [-2.007, 2.838, 0.0], [-2.007, 8.514, 0.0], [2.007, 8.514, 0.0], [-6.02, 7.095, 2.007], [6.02, 7.095, 2.007], [-2.007, 7.095, 2.007], [2.007, 7.095, 2.007], [4.013, 5.676, 2.007], [0.0, 5.676, 2.007], [-8.027, 5.676, 2.007], [-4.013, 5.676, 2.007], [4.013, 4.257, 4.013], [0.0, 4.257, 4.013], [0.0, 9.932, 4.013], [-4.013, 4.257, 4.013], [-2.007, 2.838, 4.013], [2.007, 8.514, 4.013], [2.007, 2.838, 4.013], [-2.007, 8.514, 4.013], [6.02, 7.095, 6.02], [2.007, 7.095, 6.02], [-6.02, 7.095, 6.02], [-2.007, 7.095, 6.02], [0.0, 5.676, 6.02], [-4.013, 5.676, 6.02], [4.013, 5.676, 6.02], [0.0, 0.0, 6.02], [4.027, 4.252, 8.017], [1.998, 8.527, 8.011], [0.005, 4.238, 8.017], [-2.006, 2.846, 8.031], [-0.004, 9.944, 8.042], [-4.02, 4.258, 8.044], [-2.007, 8.5, 8.04], [2.021, 2.832, 8.046], [1.999, 7.062, 9.974], [4.04, 5.708, 9.995], [-0.027, 5.667, 10.01], [-1.961, 1.438, 10.05], [-2.04, 7.066, 10.049], [0.035, 11.361, 10.064], [-4.051, 5.631, 10.097], [2.034, 1.455, 10.094], [1.884, 8.338, 12.03], [4.11, 4.388, 12.022], [0.087, 4.387, 12.097], [-1.996, 8.442, 12.055], [-0.012, 9.98, 12.079], [-2.039, 2.763, 12.135], [-4.032, 4.252, 12.177], [2.036, 2.832, 12.163], [-0.923, 3.643, 14.632], [2.623, 8.705, 14.647], [3.538, 4.266, 14.702], [0.848, 6.168, 14.536], [5.328, 6.81, 14.674], [-1.828, 8.053, 14.818], [-3.623, 5.524, 14.785], [1.76, 1.758, 14.818], [-0.038, 10.598, 14.823], [3.075, 6.49, 14.91], [-1.384, 5.855, 14.911], [-0.457, 1.431, 14.913], [-5.862, 5.24, 14.934], [-4.03, 7.727, 14.943], [5.774, 4.605, 14.963], [0.393, 8.35, 14.976], [1.309, 4.007, 14.996], [-3.169, 3.312, 15.012], [0.856, 6.174, 17.118], [5.31, 6.8, 17.079], [-3.601, 5.532, 17.102], [3.531, 4.286, 17.118], [3.077, 6.486, 17.146], [1.748, 1.764, 17.114], [-1.363, 5.851, 17.174], [-0.488, 1.442, 17.189], [-3.154, 3.325, 17.166], [-1.814, 8.056, 17.139], [2.638, 8.688, 17.122], [1.292, 3.975, 17.17], [0.419, 8.368, 17.179], [-0.929, 3.649, 17.111], [5.755, 4.597, 17.188], [-0.04, 10.581, 17.137], [-5.832, 5.228, 17.199], [-4.05, 7.743, 17.199], [-3.156, 3.33, 19.519], [-1.366, 5.848, 19.531], [0.414, 8.373, 19.528], [-0.486, 1.446, 19.54], [1.299, 3.968, 19.519], [3.082, 6.487, 19.501], [-5.83, 5.217, 19.546], [-4.051, 7.752, 19.547], [5.76, 4.594, 19.533], [1.75, 1.754, 19.466], [3.532, 4.277, 19.497], [5.317, 6.798, 19.485], [-3.605, 5.543, 19.473], [-1.821, 8.06, 19.48], [-0.034, 10.586, 19.479], [-0.928, 3.645, 19.507], [0.855, 6.169, 19.514], [2.641, 8.696, 19.51], [-0.926, 3.645, 21.812], [0.865, 6.164, 21.819], [2.645, 8.685, 21.808], [1.744, 1.761, 21.787], [3.529, 4.282, 21.811], [5.31, 6.804, 21.814], [-3.598, 5.532, 21.785], [-1.82, 8.065, 21.79], [-0.035, 10.581, 21.791], [-4.049, 7.743, 21.861], [5.764, 4.593, 21.84], [-0.478, 1.435, 21.849], [-1.375, 5.858, 21.858], [0.409, 8.376, 21.847], [-5.832, 5.225, 21.863], [1.302, 3.957, 21.82], [3.088, 6.485, 21.808], [-3.155, 3.335, 21.825]]}}, {"contact_face": "(110)", "contact_strains_percent": [1.1, 1.1], "area_angstrom2": 45.6, "formula": "Ge50N21Zr25", "electron_barrier_eV": 0.61, "hole_barrier_eV": 0.04, "interface_energy_J_per_m2": 1.64, "rough_electron_barriers_at_the_semiconductors_upper_and_lower_faces_from_the_field_in_its_middle_eV": [0.68, 0.54], "k_mesh": [6, 4, 1], "largest_force_eV_per_angstrom": 0.112, "relaxation_settled": true, "thickest_mixed_layer_angstrom": 0.4, "contact_atoms": 46, "contact_atoms_over_3.6_angstrom_from_the_semiconductors": 30, "structure_from_the_learned_potential": {"lattice_angstrom": [[0.0, 5.676, 0.0], [-8.027, 0.0, 0.0], [-3.947, 1.925, 38.341]], "species": ["Zr", "N", "N", "Zr", "N", "Zr", "Zr", "Zr", "Zr", "N", "N", "N", "N", "Zr", "Zr", "Zr", "Ge", "Ge", "Ge", "Ge", "Ge", "Ge", "Ge", "Ge", "Ge", "Ge", "Ge", "Ge", "Ge", "Ge", "Ge", "Ge", "Ge", "Ge", "Ge", "Ge", "Ge", "Ge", "Ge", "Ge", "Ge", "Ge", "Ge", "Ge", "Ge", "Ge", "Ge", "Ge", "Ge", "Ge", "Ge", "Ge", "Ge", "Ge", "Ge", "Ge", "Ge", "Ge", "Ge", "Ge", "Ge", "Ge", "Ge", "Ge", "Ge", "Zr", "Ge", "Zr", "N", "Zr", "Zr", "N", "N", "N", "Zr", "Zr", "N", "Zr", "N", "N", "N", "Zr", "Zr", "Zr", "N", "N", "N", "Zr", "Zr", "Zr", "N", "N", "N", "Zr", "Zr", "Zr"], "cartesian_positions_angstrom": [[-7.398, 1.834, -15.91], [-0.708, 3.711, -15.961], [-3.348, 1.842, -15.955], [-4.698, 3.708, -15.88], [-6.027, 5.615, -15.944], [-2.038, 5.611, -15.867], [-4.732, 0.868, -14.38], [-7.389, 4.642, -14.366], [-2.042, 2.767, -14.39], [-0.688, 0.858, -14.276], [-3.403, 4.678, -14.24], [-6.037, 2.749, -14.24], [-6.011, 5.623, -12.93], [-7.284, 1.631, -12.718], [-2.082, 5.648, -12.66], [-4.85, 3.92, -12.608], [-0.134, 4.004, -11.711], [-2.333, 2.739, -11.674], [-5.83, 1.638, -10.242], [-4.132, 5.478, -10.231], [-7.976, 0.141, -10.014], [-2.159, 1.239, -9.782], [-4.049, 4.283, -8.062], [-5.991, 2.804, -8.07], [-7.977, 4.263, -8.055], [-2.032, 2.887, -7.973], [-6.02, 1.419, -6.02], [-2.007, 1.419, -6.02], [-4.013, 0.0, -6.02], [0.0, 0.0, -6.02], [-4.013, 4.257, -4.013], [0.0, 4.257, -4.013], [-2.007, 2.838, -4.013], [-6.02, 2.838, -4.013], [-2.007, 1.419, -2.007], [-6.02, 1.419, -2.007], [0.0, 0.0, -2.007], [-4.013, 0.0, -2.007], [0.0, 4.257, 0.0], [-4.013, 4.257, 0.0], [-6.02, 2.838, 0.0], [-2.007, 2.838, 0.0], [-6.02, 1.419, 2.007], [-2.007, 1.419, 2.007], [-4.013, 0.0, 2.007], [0.0, 0.0, 2.007], [-4.013, 4.257, 4.013], [0.0, 4.257, 4.013], [-2.007, 2.838, 4.013], [-6.02, 2.838, 4.013], [-2.007, 1.419, 6.02], [-6.02, 1.419, 6.02], [0.0, 0.0, 6.02], [-4.013, 0.0, 6.02], [-6.054, 2.858, 8.003], [-4.017, 4.225, 8.017], [-1.989, 2.822, 8.056], [-0.013, 4.291, 8.054], [-4.055, 0.08, 9.929], [-6.009, 1.576, 10.055], [-2.003, 1.426, 10.089], [-7.942, 0.0, 10.12], [-7.586, 4.044, 12.027], [-4.261, 4.774, 12.164], [-2.726, 2.557, 12.203], [-5.803, 1.978, 12.794], [-1.766, 4.885, 13.258], [-0.548, 2.64, 14.287], [-7.182, 0.979, 14.331], [-3.37, 1.011, 14.388], [-5.968, 4.74, 14.399], [-4.715, 2.802, 14.508], [-7.342, 3.748, 15.893], [-1.952, 1.873, 15.9], [-0.596, 5.652, 15.903], [-3.331, 3.732, 15.923], [-4.635, 5.642, 15.949], [-5.99, 1.859, 16.017], [-1.95, 4.703, 17.548], [-7.35, 0.896, 17.57], [-4.607, 2.829, 17.575], [-0.647, 2.826, 17.523], [-3.279, 0.902, 17.549], [-5.984, 4.699, 17.581], [-7.324, 3.75, 19.169], [-4.629, 5.647, 19.171], [-1.955, 1.865, 19.172], [-5.978, 1.862, 19.19], [-3.291, 3.76, 19.178], [-0.631, 5.645, 19.173], [-7.317, 0.915, 20.81], [-4.642, 2.801, 20.807], [-1.957, 4.699, 20.812], [-5.975, 4.702, 20.783], [-3.3, 0.913, 20.786], [-0.616, 2.815, 20.778]]}, "structure_relaxed_in_r2scan": {"lattice_angstrom": [[0.0, 5.676, 0.0], [-8.027, 0.0, 0.0], [-3.955, 1.938, 38.329]], "species": ["Zr", "N", "N", "Zr", "N", "Zr", "Zr", "Zr", "Zr", "N", "N", "N", "N", "Zr", "Zr", "Zr", "Ge", "Ge", "Ge", "Ge", "Ge", "Ge", "Ge", "Ge", "Ge", "Ge", "Ge", "Ge", "Ge", "Ge", "Ge", "Ge", "Ge", "Ge", "Ge", "Ge", "Ge", "Ge", "Ge", "Ge", "Ge", "Ge", "Ge", "Ge", "Ge", "Ge", "Ge", "Ge", "Ge", "Ge", "Ge", "Ge", "Ge", "Ge", "Ge", "Ge", "Ge", "Ge", "Ge", "Ge", "Ge", "Ge", "Ge", "Ge", "Ge", "Zr", "Ge", "Zr", "N", "Zr", "Zr", "N", "N", "N", "Zr", "Zr", "N", "Zr", "N", "N", "N", "Zr", "Zr", "Zr", "N", "N", "N", "Zr", "Zr", "Zr", "N", "N", "N", "Zr", "Zr", "Zr"], "cartesian_positions_angstrom": [[-7.398, 1.817, -15.868], [-0.711, 3.689, -15.961], [-3.361, 1.84, -15.954], [-4.707, 3.698, -15.846], [-6.032, 5.608, -15.935], [-2.03, 5.598, -15.839], [-4.721, 0.852, -14.366], [-7.371, 4.636, -14.35], [-2.042, 2.758, -14.364], [-0.695, 0.853, -14.275], [-3.406, 4.657, -14.232], [-6.035, 2.736, -14.233], [-6.001, 5.632, -12.91], [-7.289, 1.633, -12.716], [-2.083, 5.66, -12.634], [-4.841, 3.903, -12.608], [-0.139, 4.001, -11.713], [-2.316, 2.763, -11.678], [-5.802, 1.672, -10.253], [-4.17, 5.448, -10.24], [-7.95, 0.158, -10.015], [-2.176, 1.235, -9.814], [-4.059, 4.282, -8.056], [-6.007, 2.799, -8.07], [-7.989, 4.263, -8.052], [-2.047, 2.874, -7.987], [-6.02, 1.419, -6.02], [-2.007, 1.419, -6.02], [-4.013, 0.0, -6.02], [0.0, 0.0, -6.02], [-4.013, 4.257, -4.013], [0.0, 4.257, -4.013], [-2.007, 2.838, -4.013], [-6.02, 2.838, -4.013], [-2.007, 1.419, -2.007], [-6.02, 1.419, -2.007], [0.0, 0.0, -2.007], [-4.013, 0.0, -2.007], [0.0, 4.257, 0.0], [-4.013, 4.257, 0.0], [-6.02, 2.838, 0.0], [-2.007, 2.838, 0.0], [-6.02, 1.419, 2.007], [-2.007, 1.419, 2.007], [-4.013, 0.0, 2.007], [0.0, 0.0, 2.007], [-4.013, 4.257, 4.013], [0.0, 4.257, 4.013], [-2.007, 2.838, 4.013], [-6.02, 2.838, 4.013], [-2.007, 1.419, 6.02], [-6.02, 1.419, 6.02], [0.0, 0.0, 6.02], [-4.013, 0.0, 6.02], [-6.046, 2.847, 8.018], [-4.0, 4.214, 8.011], [-1.963, 2.827, 8.038], [-0.001, 4.299, 8.049], [-4.038, 0.076, 9.907], [-5.982, 1.565, 10.085], [-2.0, 1.442, 10.073], [-7.936, 0.003, 10.12], [-7.643, 3.933, 11.978], [-4.209, 4.809, 12.166], [-2.742, 2.552, 12.185], [-5.819, 2.014, 12.817], [-1.764, 4.872, 13.263], [-0.55, 2.624, 14.284], [-7.174, 0.972, 14.327], [-3.361, 1.027, 14.38], [-5.971, 4.755, 14.385], [-4.733, 2.802, 14.51], [-7.338, 3.748, 15.928], [-1.964, 1.871, 15.942], [-0.602, 5.654, 15.88], [-3.336, 3.728, 15.942], [-4.637, 5.657, 15.966], [-5.981, 1.862, 16.026], [-1.964, 4.701, 17.558], [-7.371, 0.896, 17.567], [-4.633, 2.82, 17.579], [-0.648, 2.823, 17.516], [-3.302, 0.906, 17.541], [-5.982, 4.705, 17.574], [-7.335, 3.749, 19.179], [-4.631, 5.65, 19.192], [-1.96, 1.866, 19.17], [-5.982, 1.866, 19.173], [-3.306, 3.747, 19.172], [-0.634, 5.652, 19.158], [-7.323, 0.914, 20.798], [-4.652, 2.809, 20.796], [-1.968, 4.696, 20.796], [-5.993, 4.698, 20.81], [-3.31, 0.915, 20.797], [-0.627, 2.812, 20.79]]}}, {"contact_face": "(111)", "contact_strains_percent": [1.1, -1.0], "area_angstrom2": 91.1, "formula": "Ge104N50Zr57", "electron_barrier_eV": 0.58, "hole_barrier_eV": 0.08, "interface_energy_J_per_m2": 1.55, "rough_electron_barriers_at_the_semiconductors_upper_and_lower_faces_from_the_field_in_its_middle_eV": [0.5, 0.66], "k_mesh": [6, 2, 1], "largest_force_eV_per_angstrom": 0.052, "relaxation_settled": true, "thickest_mixed_layer_angstrom": 0.0, "contact_atoms": 107, "contact_atoms_over_3.6_angstrom_from_the_semiconductors": 81, "structure_from_the_learned_potential": {"lattice_angstrom": [[0.0, 5.676, 0.0], [-16.053, 0.0, 0.0], [7.322, -1.859, 41.71]], "species": ["Zr", "Zr", "Zr", "Zr", "Zr", "Zr", "Zr", "Zr", "Zr", "Zr", "N", "N", "N", "N", "N", "N", "N", "N", "N", "N", "Zr", "Zr", "Zr", "Zr", "Zr", "Zr", "Zr", "Zr", "Ge", "Ge", "Ge", "Ge", "Ge", "Ge", "Ge", "Ge", "Ge", "Ge", "Ge", "Ge", "Ge", "Ge", "Ge", "Ge", "Ge", "Ge", "Ge", "Ge", "Ge", "Ge", "Ge", "Ge", "Ge", "Ge", "Ge", "Ge", "Ge", "Ge", "Ge", "Ge", "Ge", "Ge", "Ge", "Ge", "Ge", "Ge", "Ge", "Ge", "Ge", "Ge", "Ge", "Ge", "Ge", "Ge", "Ge", "Ge", "Ge", "Ge", "Ge", "Ge", "Ge", "Ge", "Ge", "Ge", "Ge", "Ge", "Ge", "Ge", "Ge", "Ge", "Ge", "Ge", "Ge", "Ge", "Ge", "Ge", "Ge", "Ge", "Ge", "Ge", "Ge", "Ge", "Ge", "Ge", "Ge", "Ge", "Ge", "Ge", "Ge", "Ge", "Ge", "Ge", "Ge", "Ge", "Ge", "Ge", "Ge", "Ge", "Ge", "Ge", "Ge", "Ge", "Ge", "Ge", "Ge", "Ge", "Ge", "Ge", "Ge", "Ge", "Ge", "Ge", "Zr", "Zr", "Zr", "Zr", "Zr", "Zr", "Zr", "Zr", "Zr", "N", "N", "N", "N", "N", "N", "N", "N", "N", "N", "Zr", "Zr", "Zr", "Zr", "Zr", "Zr", "Zr", "Zr", "Zr", "Zr", "N", "N", "N", "N", "N", "N", "N", "N", "N", "N", "Zr", "Zr", "Zr", "Zr", "Zr", "Zr", "Zr", "Zr", "Zr", "Zr", "N", "N", "N", "N", "N", "N", "N", "N", "N", "N", "Zr", "Zr", "Zr", "Zr", "Zr", "Zr", "Zr", "Zr", "Zr", "Zr", "N", "N", "N", "N", "N", "N", "N", "N", "N", "N"], "cartesian_positions_angstrom": [[-10.027, 1.598, -16.862], [-3.576, 1.519, -16.859], [-0.425, 1.519, -16.86], [-2.002, 4.378, -16.81], [-13.228, 1.691, -16.799], [-6.828, 1.691, -16.795], [-5.257, 4.409, -16.764], [-14.799, 4.408, -16.767], [-11.664, 4.479, -16.75], [-8.391, 4.48, -16.748], [-14.89, 2.453, -15.589], [-5.163, 2.454, -15.585], [-8.464, 2.577, -15.504], [-13.236, 5.514, -15.513], [-11.59, 2.579, -15.502], [-6.814, 5.514, -15.509], [-0.378, 5.303, -15.514], [-3.617, 5.303, -15.513], [-1.998, 2.514, -15.511], [-10.026, 5.479, -15.445], [-10.028, 3.587, -14.312], [-0.31, 3.36, -14.26], [-3.693, 3.361, -14.256], [-5.228, 0.636, -14.258], [-14.825, 0.634, -14.26], [-11.689, 0.806, -14.205], [-8.367, 0.807, -14.204], [-1.999, 0.616, -14.198], [-13.867, 2.458, -12.468], [-6.191, 2.456, -12.468], [-12.073, 4.204, -12.31], [-7.985, 4.202, -12.313], [-0.646, 4.927, -12.072], [-3.355, 4.93, -12.069], [-10.032, 2.337, -12.035], [-2.005, 2.69, -12.042], [-14.004, 1.433, -10.186], [-6.06, 1.43, -10.188], [-12.087, 5.498, -10.132], [-7.978, 5.496, -10.134], [-10.032, 1.184, -9.94], [-0.032, 0.157, -9.929], [-3.978, 0.155, -9.926], [-2.006, 1.611, -9.84], [-14.026, 2.787, -8.088], [-6.038, 2.785, -8.089], [-10.032, 2.789, -8.046], [-8.017, 4.214, -8.037], [-12.046, 4.214, -8.036], [-15.998, 4.286, -8.026], [-4.066, 4.285, -8.025], [-2.005, 2.992, -7.906], [-14.047, 1.419, -6.02], [-10.033, 1.419, -6.02], [-6.02, 1.419, -6.02], [-2.007, 1.419, -6.02], [-12.04, 0.0, -6.02], [-8.027, 0.0, -6.02], [-4.013, 0.0, -6.02], [0.0, 0.0, -6.02], [-12.04, 4.257, -4.013], [-8.027, 4.257, -4.013], [-4.013, 4.257, -4.013], [0.0, 4.257, -4.013], [-10.033, 2.838, -4.013], [-6.02, 2.838, -4.013], [-2.007, 2.838, -4.013], [-14.047, 2.838, -4.013], [-10.033, 1.419, -2.007], [-6.02, 1.419, -2.007], [-2.007, 1.419, -2.007], [-14.047, 1.419, -2.007], [-8.027, 0.0, -2.007], [-4.013, 0.0, -2.007], [0.0, 0.0, -2.007], [-12.04, 0.0, -2.007], [-8.027, 4.257, 0.0], [-4.013, 4.257, 0.0], [0.0, 4.257, 0.0], [-12.04, 4.257, 0.0], [-6.02, 2.838, 0.0], [-2.007, 2.838, 0.0], [-14.047, 2.838, 0.0], [-10.033, 2.838, 0.0], [-6.02, 1.419, 2.007], [-2.007, 1.419, 2.007], [-14.047, 1.419, 2.007], [-10.033, 1.419, 2.007], [-4.013, 0.0, 2.007], [0.0, 0.0, 2.007], [-12.04, 0.0, 2.007], [-8.027, 0.0, 2.007], [-4.013, 4.257, 4.013], [0.0, 4.257, 4.013], [-12.04, 4.257, 4.013], [-8.027, 4.257, 4.013], [-2.007, 2.838, 4.013], [-14.047, 2.838, 4.013], [-10.033, 2.838, 4.013], [-6.02, 2.838, 4.013], [-2.007, 1.419, 6.02], [-14.047, 1.419, 6.02], [-10.033, 1.419, 6.02], [-6.02, 1.419, 6.02], [0.0, 0.0, 6.02], [-12.04, 0.0, 6.02], [-8.027, 0.0, 6.02], [-4.013, 0.0, 6.02], [-14.019, 2.967, 7.93], [-4.034, 4.194, 8.01], [-0.007, 4.274, 8.028], [-8.054, 4.224, 8.037], [-11.987, 4.304, 8.044], [-6.053, 2.786, 8.041], [-2.013, 2.815, 8.052], [-10.024, 2.796, 8.085], [-14.024, 1.639, 9.912], [-6.091, 1.207, 9.948], [-15.954, 0.111, 9.954], [-12.055, 0.175, 9.965], [-2.026, 1.312, 10.014], [-4.031, 5.515, 10.068], [-8.116, 5.5, 10.134], [-9.994, 1.474, 10.199], [-6.089, 2.324, 12.053], [-4.113, 4.117, 12.134], [-13.985, 2.718, 12.142], [-12.554, 4.963, 12.152], [-15.372, 5.028, 12.18], [-2.078, 2.273, 12.221], [-8.126, 4.286, 12.347], [-9.852, 2.46, 12.499], [-4.326, 0.686, 14.219], [-13.926, 0.624, 14.264], [-1.121, 0.634, 14.298], [-7.563, 0.677, 14.3], [-10.669, 0.525, 14.312], [-12.225, 3.406, 14.312], [-15.581, 3.426, 14.327], [-5.97, 3.614, 14.337], [-2.731, 3.518, 14.428], [-13.928, 4.373, 15.522], [-12.273, 1.52, 15.528], [-5.946, 1.642, 15.562], [-15.558, 1.544, 15.561], [-1.099, 4.426, 15.6], [-2.718, 1.612, 15.612], [-10.748, 4.395, 15.598], [-4.332, 4.474, 15.624], [-9.115, 1.455, 15.643], [-7.481, 4.496, 15.647], [-10.683, 2.492, 16.836], [-7.561, 2.548, 16.845], [-9.125, 5.271, 16.879], [-13.922, 2.505, 16.88], [-15.534, 5.356, 16.893], [-2.71, 5.412, 16.914], [-4.339, 2.553, 16.918], [-12.361, 5.347, 16.908], [-1.095, 2.525, 16.925], [-5.898, 5.441, 16.932], [-2.704, 3.502, 18.236], [-1.088, 0.646, 18.237], [-5.927, 3.51, 18.226], [-4.293, 0.683, 18.254], [-9.127, 3.444, 18.236], [-7.527, 0.653, 18.226], [-12.326, 3.455, 18.216], [-10.731, 0.613, 18.218], [-15.534, 3.474, 18.226], [-13.948, 0.64, 18.238], [-5.916, 1.616, 19.584], [-4.307, 4.458, 19.588], [-9.13, 1.578, 19.564], [-7.52, 4.433, 19.573], [-12.338, 1.58, 19.566], [-10.737, 4.412, 19.568], [-15.541, 1.597, 19.577], [-13.941, 4.426, 19.57], [-2.701, 1.619, 19.592], [-1.094, 4.446, 19.583], [-4.304, 2.573, 20.901], [-2.696, 5.406, 20.902], [-7.517, 2.546, 20.896], [-5.914, 5.402, 20.897], [-10.733, 2.525, 20.894], [-9.123, 5.372, 20.897], [-13.946, 2.544, 20.899], [-12.342, 5.372, 20.897], [-1.093, 2.566, 20.903], [-15.545, 5.393, 20.9], [-7.519, 0.664, 22.222], [-5.91, 3.522, 22.235], [-10.733, 0.642, 22.207], [-9.124, 3.48, 22.21], [-13.944, 0.661, 22.224], [-12.34, 3.478, 22.212], [-1.102, 0.69, 22.233], [-15.552, 3.519, 22.24], [-4.305, 0.692, 22.229], [-2.704, 3.525, 22.237], [-5.903, 1.658, 23.561], [-4.322, 4.481, 23.563], [-9.112, 1.591, 23.571], [-7.51, 4.444, 23.572], [-12.349, 1.591, 23.572], [-10.731, 4.393, 23.523], [-15.555, 1.657, 23.564], [-13.949, 4.444, 23.575], [-2.702, 1.657, 23.578], [-1.083, 4.48, 23.565]]}, "structure_relaxed_in_r2scan": {"lattice_angstrom": [[0.0, 5.676, 0.0], [-16.053, 0.0, 0.0], [7.324, -1.903, 41.65]], "species": ["Zr", "Zr", "Zr", "Zr", "Zr", "Zr", "Zr", "Zr", "Zr", "Zr", "N", "N", "N", "N", "N", "N", "N", "N", "N", "N", "Zr", "Zr", "Zr", "Zr", "Zr", "Zr", "Zr", "Zr", "Ge", "Ge", "Ge", "Ge", "Ge", "Ge", "Ge", "Ge", "Ge", "Ge", "Ge", "Ge", "Ge", "Ge", "Ge", "Ge", "Ge", "Ge", "Ge", "Ge", "Ge", "Ge", "Ge", "Ge", "Ge", "Ge", "Ge", "Ge", "Ge", "Ge", "Ge", "Ge", "Ge", "Ge", "Ge", "Ge", "Ge", "Ge", "Ge", "Ge", "Ge", "Ge", "Ge", "Ge", "Ge", "Ge", "Ge", "Ge", "Ge", "Ge", "Ge", "Ge", "Ge", "Ge", "Ge", "Ge", "Ge", "Ge", "Ge", "Ge", "Ge", "Ge", "Ge", "Ge", "Ge", "Ge", "Ge", "Ge", "Ge", "Ge", "Ge", "Ge", "Ge", "Ge", "Ge", "Ge", "Ge", "Ge", "Ge", "Ge", "Ge", "Ge", "Ge", "Ge", "Ge", "Ge", "Ge", "Ge", "Ge", "Ge", "Ge", "Ge", "Ge", "Ge", "Ge", "Ge", "Ge", "Ge", "Ge", "Ge", "Ge", "Ge", "Ge", "Ge", "Zr", "Zr", "Zr", "Zr", "Zr", "Zr", "Zr", "Zr", "Zr", "N", "N", "N", "N", "N", "N", "N", "N", "N", "N", "Zr", "Zr", "Zr", "Zr", "Zr", "Zr", "Zr", "Zr", "Zr", "Zr", "N", "N", "N", "N", "N", "N", "N", "N", "N", "N", "Zr", "Zr", "Zr", "Zr", "Zr", "Zr", "Zr", "Zr", "Zr", "Zr", "N", "N", "N", "N", "N", "N", "N", "N", "N", "N", "Zr", "Zr", "Zr", "Zr", "Zr", "Zr", "Zr", "Zr", "Zr", "Zr", "N", "N", "N", "N", "N", "N", "N", "N", "N", "N"], "cartesian_positions_angstrom": [[-10.028, 1.594, -16.806], [-3.581, 1.531, -16.812], [-0.422, 1.534, -16.815], [-2.0, 4.392, -16.774], [-13.232, 1.705, -16.769], [-6.83, 1.702, -16.764], [-5.258, 4.42, -16.73], [-14.799, 4.422, -16.735], [-11.652, 4.498, -16.71], [-8.412, 4.497, -16.71], [-14.885, 2.48, -15.572], [-5.173, 2.478, -15.569], [-8.469, 2.594, -15.532], [-13.237, 5.525, -15.509], [-11.589, 2.597, -15.532], [-6.82, 5.524, -15.505], [-0.389, 5.315, -15.498], [-3.614, 5.312, -15.496], [-2.001, 2.515, -15.499], [-10.031, 5.488, -15.434], [-10.03, 3.593, -14.301], [-0.316, 3.385, -14.259], [-3.691, 3.383, -14.258], [-5.24, 0.653, -14.252], [-14.817, 0.655, -14.256], [-11.659, 0.791, -14.223], [-8.402, 0.789, -14.224], [-2.004, 0.605, -14.206], [-13.816, 2.482, -12.457], [-6.249, 2.483, -12.456], [-12.053, 4.245, -12.287], [-8.015, 4.242, -12.285], [-0.693, 4.924, -12.038], [-3.323, 4.917, -12.036], [-10.034, 2.392, -12.015], [-2.001, 2.656, -12.027], [-13.977, 1.448, -10.182], [-6.086, 1.448, -10.182], [-12.081, 5.511, -10.106], [-7.983, 5.511, -10.106], [-10.032, 1.206, -9.939], [-0.004, 0.156, -9.907], [-4.005, 0.157, -9.907], [-2.005, 1.567, -9.824], [-14.022, 2.786, -8.077], [-6.042, 2.786, -8.077], [-10.032, 2.794, -8.037], [-8.022, 4.216, -8.024], [-12.044, 4.216, -8.024], [-15.995, 4.275, -8.016], [-4.07, 4.275, -8.016], [-2.006, 2.986, -7.907], [-14.047, 1.419, -6.02], [-10.033, 1.419, -6.02], [-6.02, 1.419, -6.02], [-2.007, 1.419, -6.02], [-12.04, 0.0, -6.02], [-8.027, 0.0, -6.02], [-4.013, 0.0, -6.02], [0.0, 0.0, -6.02], [-12.04, 4.257, -4.013], [-8.027, 4.257, -4.013], [-4.013, 4.257, -4.013], [0.0, 4.257, -4.013], [-10.033, 2.838, -4.013], [-6.02, 2.838, -4.013], [-2.007, 2.838, -4.013], [-14.047, 2.838, -4.013], [-10.033, 1.419, -2.007], [-6.02, 1.419, -2.007], [-2.007, 1.419, -2.007], [-14.047, 1.419, -2.007], [-8.027, 0.0, -2.007], [-4.013, 0.0, -2.007], [0.0, 0.0, -2.007], [-12.04, 0.0, -2.007], [-8.027, 4.257, 0.0], [-4.013, 4.257, 0.0], [0.0, 4.257, 0.0], [-12.04, 4.257, 0.0], [-6.02, 2.838, 0.0], [-2.007, 2.838, 0.0], [-14.047, 2.838, 0.0], [-10.033, 2.838, 0.0], [-6.02, 1.419, 2.007], [-2.007, 1.419, 2.007], [-14.047, 1.419, 2.007], [-10.033, 1.419, 2.007], [-4.013, 0.0, 2.007], [0.0, 0.0, 2.007], [-12.04, 0.0, 2.007], [-8.027, 0.0, 2.007], [-4.013, 4.257, 4.013], [0.0, 4.257, 4.013], [-12.04, 4.257, 4.013], [-8.027, 4.257, 4.013], [-2.007, 2.838, 4.013], [-14.047, 2.838, 4.013], [-10.033, 2.838, 4.013], [-6.02, 2.838, 4.013], [-2.007, 1.419, 6.02], [-14.047, 1.419, 6.02], [-10.033, 1.419, 6.02], [-6.02, 1.419, 6.02], [0.0, 0.0, 6.02], [-12.04, 0.0, 6.02], [-8.027, 0.0, 6.02], [-4.013, 0.0, 6.02], [-14.017, 2.961, 7.928], [-4.031, 4.196, 8.003], [-0.008, 4.269, 8.018], [-8.055, 4.233, 8.037], [-11.981, 4.297, 8.038], [-6.052, 2.794, 8.034], [-2.011, 2.818, 8.039], [-10.021, 2.788, 8.088], [-14.015, 1.608, 9.901], [-6.078, 1.226, 9.946], [-15.954, 0.11, 9.943], [-12.045, 0.161, 9.963], [-2.027, 1.328, 10.011], [-4.026, 5.527, 10.051], [-8.108, 5.515, 10.136], [-9.986, 1.484, 10.223], [-6.106, 2.432, 12.012], [-4.121, 4.148, 12.119], [-14.012, 2.69, 12.131], [-12.604, 4.95, 12.145], [-15.34, 5.002, 12.154], [-2.111, 2.311, 12.215], [-8.076, 4.271, 12.328], [-9.864, 2.512, 12.524], [-4.306, 0.696, 14.254], [-13.947, 0.632, 14.29], [-1.115, 0.662, 14.296], [-7.549, 0.662, 14.326], [-10.71, 0.559, 14.322], [-12.236, 3.414, 14.322], [-15.613, 3.45, 14.332], [-5.938, 3.626, 14.342], [-2.706, 3.546, 14.417], [-13.933, 4.393, 15.579], [-12.285, 1.524, 15.551], [-5.947, 1.652, 15.554], [-15.556, 1.56, 15.595], [-1.099, 4.441, 15.638], [-2.722, 1.626, 15.626], [-10.764, 4.411, 15.631], [-4.33, 4.507, 15.636], [-9.108, 1.469, 15.643], [-7.47, 4.505, 15.659], [-10.679, 2.5, 16.812], [-7.564, 2.564, 16.822], [-9.136, 5.288, 16.846], [-13.907, 2.524, 16.839], [-15.543, 5.367, 16.878], [-2.705, 5.415, 16.901], [-4.348, 2.569, 16.884], [-12.361, 5.374, 16.889], [-1.093, 2.537, 16.911], [-5.892, 5.445, 16.931], [-2.704, 3.508, 18.233], [-1.089, 0.66, 18.229], [-5.926, 3.513, 18.21], [-4.288, 0.691, 18.244], [-9.133, 3.455, 18.234], [-7.536, 0.655, 18.211], [-12.34, 3.464, 18.204], [-10.734, 0.62, 18.209], [-15.531, 3.483, 18.214], [-13.95, 0.65, 18.228], [-5.915, 1.613, 19.582], [-4.316, 4.453, 19.593], [-9.119, 1.578, 19.563], [-7.51, 4.43, 19.58], [-12.335, 1.573, 19.582], [-10.732, 4.413, 19.56], [-15.543, 1.59, 19.582], [-13.95, 4.426, 19.595], [-2.711, 1.602, 19.599], [-1.096, 4.444, 19.606], [-4.312, 2.56, 20.896], [-2.706, 5.408, 20.896], [-7.527, 2.548, 20.878], [-5.912, 5.394, 20.886], [-10.723, 2.528, 20.858], [-9.131, 5.367, 20.859], [-13.95, 2.544, 20.887], [-12.335, 5.361, 20.865], [-1.091, 2.55, 20.89], [-15.546, 5.378, 20.891], [-7.527, 0.66, 22.159], [-5.921, 3.502, 22.19], [-10.737, 0.638, 22.16], [-9.134, 3.483, 22.168], [-13.94, 0.656, 22.165], [-12.331, 3.478, 22.166], [-1.086, 0.675, 22.186], [-15.545, 3.503, 22.2], [-4.316, 0.676, 22.189], [-2.703, 3.525, 22.174], [-5.901, 1.64, 23.522], [-4.326, 4.47, 23.521], [-9.118, 1.578, 23.532], [-7.515, 4.433, 23.533], [-12.35, 1.579, 23.537], [-10.731, 4.379, 23.489], [-15.558, 1.639, 23.527], [-13.949, 4.431, 23.536], [-2.707, 1.629, 23.524], [-1.089, 4.469, 23.523]]}}, {"contact_face": "(100)", "contact_strains_percent": [1.1, -4.7], "area_angstrom2": 91.1, "formula": "Ge104N54Zr54", "electron_barrier_eV": 0.75, "hole_barrier_eV": -0.1, "interface_energy_J_per_m2": 1.15, "k_mesh": [4, 2, 1], "largest_force_eV_per_angstrom": 0.053, "relaxation_settled": true, "thickest_mixed_layer_angstrom": 0.0, "contact_atoms": 108, "contact_atoms_over_3.6_angstrom_from_the_semiconductors": 72, "structure_from_the_learned_potential": {"lattice_angstrom": [[4.013, 5.676, 0.0], [-12.04, 5.676, 0.0], [2.674, -3.765, 41.305]], "species": ["N", "N", "Zr", "Zr", "Zr", "N", "Zr", "Zr", "Zr", "Zr", "N", "Zr", "N", "Zr", "N", "N", "N", "N", "N", "N", "N", "N", "N", "N", "N", "N", "N", "Zr", "Zr", "Zr", "Zr", "Zr", "Zr", "Zr", "Zr", "Zr", "Ge", "Ge", "Ge", "Ge", "Ge", "Ge", "Ge", "Ge", "Ge", "Ge", "Ge", "Ge", "Ge", "Ge", "Ge", "Ge", "Ge", "Ge", "Ge", "Ge", "Ge", "Ge", "Ge", "Ge", "Ge", "Ge", "Ge", "Ge", "Ge", "Ge", "Ge", "Ge", "Ge", "Ge", "Ge", "Ge", "Ge", "Ge", "Ge", "Ge", "Ge", "Ge", "Ge", "Ge", "Ge", "Ge", "Ge", "Ge", "Ge", "Ge", "Ge", "Ge", "Ge", "Ge", "Ge", "Ge", "Ge", "Ge", "Ge", "Ge", "Ge", "Ge", "Ge", "Ge", "Ge", "Ge", "Ge", "Ge", "Ge", "Ge", "Ge", "Ge", "Ge", "Ge", "Ge", "Ge", "Ge", "Ge", "Ge", "Ge", "Ge", "Ge", "Ge", "Ge", "Ge", "Ge", "Ge", "Ge", "Ge", "Ge", "Ge", "Ge", "Ge", "Ge", "Ge", "Ge", "Ge", "Ge", "Ge", "Ge", "Ge", "Ge", "Ge", "Ge", "Zr", "Zr", "Zr", "Zr", "Zr", "Zr", "Zr", "Zr", "Zr", "N", "N", "N", "N", "N", "N", "N", "N", "N", "N", "N", "N", "N", "N", "Zr", "N", "Zr", "Zr", "Zr", "Zr", "Zr", "Zr", "N", "Zr", "Zr", "N", "N", "N", "N", "N", "N", "N", "N", "N", "N", "N", "Zr", "Zr", "Zr", "Zr", "Zr", "Zr", "Zr", "Zr", "Zr", "N", "N", "N", "N", "N", "N", "N", "N", "N", "Zr", "Zr", "Zr", "Zr", "Zr", "Zr", "Zr", "Zr", "Zr"], "cartesian_positions_angstrom": [[-8.358, 8.27, -17.15], [-5.681, 4.488, -17.14], [-3.436, 8.918, -17.203], [-6.594, 9.519, -17.209], [-7.021, 6.381, -17.187], [-2.561, 3.857, -17.08], [2.342, 4.467, -17.181], [-4.343, 2.617, -17.172], [-10.122, 7.029, -17.176], [-3.919, 5.73, -17.169], [-8.8, 5.116, -17.105], [-1.222, 1.971, -17.166], [-5.238, 7.642, -17.102], [-0.78, 5.111, -17.164], [0.563, 3.225, -17.083], [-2.119, 7.015, -17.097], [-11.918, 5.742, -17.108], [1.008, 6.378, -17.034], [-3.446, 8.9, -15.013], [-6.579, 9.535, -15.019], [-0.846, 5.168, -14.961], [-1.151, 1.912, -14.959], [-4.322, 2.594, -14.947], [2.327, 4.487, -14.958], [-7.02, 6.38, -14.936], [-10.095, 6.979, -14.915], [-3.943, 5.782, -14.909], [-2.123, 7.033, -14.833], [-11.914, 5.726, -14.842], [-8.782, 5.118, -14.819], [-5.257, 7.643, -14.818], [1.008, 6.379, -14.698], [0.594, 3.218, -14.597], [-2.586, 3.859, -14.588], [-8.344, 8.298, -14.4], [-5.692, 4.459, -14.398], [-7.986, 4.282, -12.148], [-6.057, 8.491, -12.149], [-2.138, 8.22, -12.131], [-7.892, 10.228, -12.143], [0.102, 4.423, -12.112], [-2.096, 2.724, -12.091], [-9.887, 8.654, -11.998], [-4.166, 4.124, -11.992], [-6.04, 7.123, -10.092], [-8.009, 5.653, -10.094], [-9.968, 7.129, -10.068], [-4.084, 5.644, -10.061], [-0.005, 5.68, -10.018], [-2.058, 7.038, -10.011], [-1.992, 1.426, -10.022], [-11.988, 5.73, -10.016], [-6.01, 8.498, -8.048], [-8.034, 4.276, -8.049], [-2.031, 8.503, -8.03], [-10.001, 8.507, -8.035], [-2.019, 2.854, -8.021], [-8.002, 9.944, -8.031], [-4.043, 4.262, -8.034], [0.019, 4.244, -8.022], [-6.02, 7.095, -6.02], [-2.007, 7.095, -6.02], [-10.033, 7.095, -6.02], [-2.007, 1.419, -6.02], [-8.027, 5.676, -6.02], [-4.013, 5.676, -6.02], [0.0, 0.0, -6.02], [0.0, 5.676, -6.02], [-8.027, 4.257, -4.013], [-4.013, 4.257, -4.013], [-8.027, 9.932, -4.013], [0.0, 4.257, -4.013], [-6.02, 8.514, -4.013], [-6.02, 2.838, -4.013], [2.007, 2.838, -4.013], [-2.007, 2.838, -4.013], [-6.02, 7.095, -2.007], [-2.007, 7.095, -2.007], [-10.033, 7.095, -2.007], [-2.007, 1.419, -2.007], [-8.027, 5.676, -2.007], [-4.013, 5.676, -2.007], [0.0, 0.0, -2.007], [0.0, 5.676, -2.007], [-8.027, 4.257, 0.0], [-4.013, 4.257, 0.0], [-8.027, 9.932, 0.0], [0.0, 4.257, 0.0], [-6.02, 8.514, 0.0], [-6.02, 2.838, 0.0], [2.007, 2.838, 0.0], [-2.007, 2.838, 0.0], [-6.02, 7.095, 2.007], [-2.007, 7.095, 2.007], [-10.033, 7.095, 2.007], [-2.007, 1.419, 2.007], [-8.027, 5.676, 2.007], [-4.013, 5.676, 2.007], [0.0, 0.0, 2.007], [0.0, 5.676, 2.007], [-8.027, 4.257, 4.013], [-4.013, 4.257, 4.013], [-8.027, 9.932, 4.013], [0.0, 4.257, 4.013], [-6.02, 8.514, 4.013], [-6.02, 2.838, 4.013], [2.007, 2.838, 4.013], [-2.007, 2.838, 4.013], [-6.02, 7.095, 6.02], [-2.007, 7.095, 6.02], [-10.033, 7.095, 6.02], [-2.007, 1.419, 6.02], [-8.027, 5.676, 6.02], [-4.013, 5.676, 6.02], [0.0, 0.0, 6.02], [0.0, 5.676, 6.02], [-8.014, 4.241, 8.022], [-8.059, 9.938, 8.033], [-6.038, 8.527, 8.022], [-3.989, 4.266, 8.03], [-5.99, 2.833, 8.034], [1.982, 2.826, 8.032], [-0.008, 4.274, 8.047], [-1.998, 2.82, 8.049], [-3.964, 5.728, 10.013], [-6.016, 7.09, 10.017], [-10.09, 7.04, 10.017], [-8.044, 5.67, 10.024], [3.946, 5.636, 10.068], [-1.942, 7.128, 10.063], [0.017, 5.65, 10.092], [-2.026, 1.439, 10.092], [-8.166, 9.782, 11.992], [-5.866, 2.976, 11.991], [-6.118, 8.341, 12.114], [-7.927, 4.389, 12.105], [-3.869, 4.542, 12.133], [-10.168, 8.224, 12.138], [-2.035, 2.808, 12.145], [0.035, 4.284, 12.148], [2.332, 4.476, 14.398], [-4.339, 2.642, 14.402], [-6.608, 9.556, 14.596], [-3.43, 8.915, 14.603], [-7.025, 6.401, 14.691], [-1.248, 1.984, 14.816], [-0.761, 5.134, 14.818], [-3.895, 5.745, 14.832], [-10.156, 7.054, 14.843], [0.064, 0.12, 14.911], [-2.074, 6.995, 14.908], [1.003, 6.397, 14.931], [-5.706, 4.506, 14.943], [-8.343, 8.291, 14.955], [-5.173, 7.611, 14.961], [-8.877, 5.184, 14.958], [-2.568, 3.872, 15.008], [0.565, 3.24, 15.013], [-7.023, 6.398, 17.034], [-3.896, 5.76, 17.097], [-10.149, 7.034, 17.11], [-3.454, 8.92, 17.077], [-1.228, 1.984, 17.106], [-8.811, 5.133, 17.167], [-0.776, 5.134, 17.102], [-11.95, 5.749, 17.177], [-5.24, 7.666, 17.167], [-2.1, 7.046, 17.17], [-8.36, 8.31, 17.182], [-5.688, 4.487, 17.172], [1.003, 6.398, 17.187], [-6.579, 9.552, 17.084], [-2.582, 3.861, 17.203], [0.575, 3.258, 17.209], [-4.347, 2.612, 17.14], [2.343, 4.506, 17.149], [-2.118, 7.028, 19.487], [-2.563, 3.874, 19.509], [1.006, 6.396, 19.483], [-5.239, 7.66, 19.491], [-5.684, 4.503, 19.476], [-8.359, 8.291, 19.504], [-8.806, 5.135, 19.49], [0.562, 3.243, 19.518], [-11.925, 5.764, 19.495], [-7.024, 6.398, 19.497], [-3.458, 8.922, 19.502], [-3.904, 5.77, 19.49], [-10.141, 7.026, 19.506], [-6.576, 9.551, 19.513], [-1.226, 1.979, 19.51], [2.347, 4.504, 19.536], [-4.352, 2.615, 19.526], [-0.779, 5.139, 19.503], [-3.902, 5.767, 21.787], [-4.346, 2.614, 21.821], [-0.777, 5.136, 21.796], [-7.021, 6.395, 21.802], [-3.456, 8.921, 21.81], [-10.141, 7.026, 21.816], [-6.575, 9.551, 21.817], [-1.223, 1.982, 21.819], [2.344, 4.507, 21.829], [-8.807, 5.138, 21.795], [-5.242, 7.662, 21.801], [-5.691, 4.508, 21.77], [-11.926, 5.767, 21.802], [-8.359, 8.29, 21.81], [1.008, 6.398, 21.779], [0.561, 3.242, 21.816], [-2.117, 7.033, 21.796], [-2.564, 3.873, 21.802]]}, "structure_relaxed_in_r2scan": {"lattice_angstrom": [[4.013, 5.676, 0.0], [-12.04, 5.676, 0.0], [2.675, -3.767, 41.263]], "species": ["N", "N", "Zr", "Zr", "Zr", "N", "Zr", "Zr", "Zr", "Zr", "N", "Zr", "N", "Zr", "N", "N", "N", "N", "N", "N", "N", "N", "N", "N", "N", "N", "N", "Zr", "Zr", "Zr", "Zr", "Zr", "Zr", "Zr", "Zr", "Zr", "Ge", "Ge", "Ge", "Ge", "Ge", "Ge", "Ge", "Ge", "Ge", "Ge", "Ge", "Ge", "Ge", "Ge", "Ge", "Ge", "Ge", "Ge", "Ge", "Ge", "Ge", "Ge", "Ge", "Ge", "Ge", "Ge", "Ge", "Ge", "Ge", "Ge", "Ge", "Ge", "Ge", "Ge", "Ge", "Ge", "Ge", "Ge", "Ge", "Ge", "Ge", "Ge", "Ge", "Ge", "Ge", "Ge", "Ge", "Ge", "Ge", "Ge", "Ge", "Ge", "Ge", "Ge", "Ge", "Ge", "Ge", "Ge", "Ge", "Ge", "Ge", "Ge", "Ge", "Ge", "Ge", "Ge", "Ge", "Ge", "Ge", "Ge", "Ge", "Ge", "Ge", "Ge", "Ge", "Ge", "Ge", "Ge", "Ge", "Ge", "Ge", "Ge", "Ge", "Ge", "Ge", "Ge", "Ge", "Ge", "Ge", "Ge", "Ge", "Ge", "Ge", "Ge", "Ge", "Ge", "Ge", "Ge", "Ge", "Ge", "Ge", "Ge", "Ge", "Ge", "Zr", "Zr", "Zr", "Zr", "Zr", "Zr", "Zr", "Zr", "Zr", "N", "N", "N", "N", "N", "N", "N", "N", "N", "N", "N", "N", "N", "N", "Zr", "N", "Zr", "Zr", "Zr", "Zr", "Zr", "Zr", "N", "Zr", "Zr", "N", "N", "N", "N", "N", "N", "N", "N", "N", "N", "N", "Zr", "Zr", "Zr", "Zr", "Zr", "Zr", "Zr", "Zr", "Zr", "N", "N", "N", "N", "N", "N", "N", "N", "N", "Zr", "Zr", "Zr", "Zr", "Zr", "Zr", "Zr", "Zr", "Zr"], "cartesian_positions_angstrom": [[-8.361, 8.269, -17.159], [-5.684, 4.49, -17.147], [-3.442, 8.912, -17.16], [-6.59, 9.523, -17.16], [-7.024, 6.382, -17.16], [-2.556, 3.864, -17.047], [2.337, 4.478, -17.139], [-4.339, 2.604, -17.132], [-10.126, 7.019, -17.14], [-3.918, 5.746, -17.138], [-8.811, 5.11, -17.103], [-1.22, 1.954, -17.102], [-5.236, 7.65, -17.093], [-0.78, 5.127, -17.1], [0.555, 3.221, -17.051], [-2.122, 7.011, -17.076], [-11.921, 5.748, -17.093], [1.006, 6.382, -17.067], [-3.437, 8.919, -14.984], [-6.597, 9.52, -14.987], [-0.829, 5.198, -14.931], [-1.169, 1.888, -14.932], [-4.339, 2.602, -14.902], [2.336, 4.483, -14.913], [-7.024, 6.379, -14.886], [-10.084, 6.974, -14.906], [-3.961, 5.784, -14.904], [-2.138, 7.064, -14.799], [-11.904, 5.696, -14.798], [-8.763, 5.117, -14.818], [-5.28, 7.641, -14.82], [1.005, 6.38, -14.5], [0.605, 3.214, -14.632], [-2.609, 3.87, -14.635], [-8.35, 8.293, -14.329], [-5.693, 4.468, -14.327], [-7.996, 4.302, -12.136], [-6.051, 8.464, -12.137], [-2.116, 8.262, -12.106], [-7.916, 10.185, -12.111], [0.123, 4.414, -12.114], [-2.124, 2.694, -12.113], [-9.918, 8.61, -12.005], [-4.129, 4.164, -12.003], [-6.04, 7.124, -10.072], [-8.007, 5.644, -10.072], [-9.973, 7.112, -10.054], [-4.072, 5.658, -10.052], [-0.009, 5.677, -10.013], [-2.046, 7.047, -10.0], [-1.993, 1.422, -10.015], [-11.998, 5.723, -10.003], [-6.015, 8.503, -8.037], [-8.031, 4.266, -8.037], [-2.024, 8.507, -8.022], [-10.01, 8.512, -8.033], [-2.018, 2.854, -8.018], [-8.008, 9.939, -8.023], [-4.036, 4.258, -8.032], [0.015, 4.242, -8.018], [-6.02, 7.095, -6.02], [-2.007, 7.095, -6.02], [-10.033, 7.095, -6.02], [-2.007, 1.419, -6.02], [-8.027, 5.676, -6.02], [-4.013, 5.676, -6.02], [0.0, 0.0, -6.02], [0.0, 5.676, -6.02], [-8.027, 4.257, -4.013], [-4.013, 4.257, -4.013], [-8.027, 9.932, -4.013], [0.0, 4.257, -4.013], [-6.02, 8.514, -4.013], [-6.02, 2.838, -4.013], [2.007, 2.838, -4.013], [-2.007, 2.838, -4.013], [-6.02, 7.095, -2.007], [-2.007, 7.095, -2.007], [-10.033, 7.095, -2.007], [-2.007, 1.419, -2.007], [-8.027, 5.676, -2.007], [-4.013, 5.676, -2.007], [0.0, 0.0, -2.007], [0.0, 5.676, -2.007], [-8.027, 4.257, 0.0], [-4.013, 4.257, 0.0], [-8.027, 9.932, 0.0], [0.0, 4.257, 0.0], [-6.02, 8.514, 0.0], [-6.02, 2.838, 0.0], [2.007, 2.838, 0.0], [-2.007, 2.838, 0.0], [-6.02, 7.095, 2.007], [-2.007, 7.095, 2.007], [-10.033, 7.095, 2.007], [-2.007, 1.419, 2.007], [-8.027, 5.676, 2.007], [-4.013, 5.676, 2.007], [0.0, 0.0, 2.007], [0.0, 5.676, 2.007], [-8.027, 4.257, 4.013], [-4.013, 4.257, 4.013], [-8.027, 9.932, 4.013], [0.0, 4.257, 4.013], [-6.02, 8.514, 4.013], [-6.02, 2.838, 4.013], [2.007, 2.838, 4.013], [-2.007, 2.838, 4.013], [-6.02, 7.095, 6.02], [-2.007, 7.095, 6.02], [-10.033, 7.095, 6.02], [-2.007, 1.419, 6.02], [-8.027, 5.676, 6.02], [-4.013, 5.676, 6.02], [0.0, 0.0, 6.02], [0.0, 5.676, 6.02], [-8.015, 4.242, 8.02], [-8.049, 9.935, 8.035], [-6.034, 8.528, 8.019], [-3.995, 4.264, 8.023], [-5.997, 2.837, 8.033], [1.989, 2.831, 8.024], [-0.004, 4.268, 8.039], [-2.001, 2.828, 8.039], [-3.972, 5.724, 10.003], [-6.01, 7.094, 10.015], [-10.073, 7.05, 10.007], [-8.04, 5.673, 10.019], [3.955, 5.659, 10.058], [-1.947, 7.114, 10.055], [0.021, 5.647, 10.074], [-2.025, 1.452, 10.075], [-8.139, 9.836, 12.01], [-5.904, 2.933, 12.007], [-6.142, 8.354, 12.119], [-7.912, 4.401, 12.118], [-3.904, 4.511, 12.11], [-10.142, 8.263, 12.117], [-2.035, 2.794, 12.141], [0.032, 4.309, 12.142], [2.333, 4.483, 14.336], [-4.337, 2.631, 14.331], [-6.62, 9.559, 14.641], [-3.407, 8.904, 14.647], [-7.021, 6.396, 14.499], [-1.268, 1.983, 14.826], [-0.736, 5.134, 14.828], [-3.878, 5.71, 14.807], [-10.166, 7.08, 14.808], [0.055, 0.124, 14.913], [-2.056, 6.992, 14.911], [1.007, 6.395, 14.894], [-5.692, 4.498, 14.909], [-8.351, 8.291, 14.92], [-5.191, 7.578, 14.939], [-8.858, 5.212, 14.941], [-2.58, 3.856, 14.991], [0.581, 3.256, 14.995], [-7.022, 6.393, 17.083], [-3.894, 5.764, 17.084], [-10.149, 7.027, 17.102], [-3.46, 8.911, 17.055], [-1.218, 1.99, 17.112], [-8.809, 5.145, 17.11], [-0.781, 5.126, 17.102], [-11.942, 5.756, 17.149], [-5.238, 7.648, 17.11], [-2.098, 7.03, 17.146], [-8.352, 8.297, 17.148], [-5.691, 4.496, 17.142], [1.008, 6.393, 17.169], [-6.571, 9.555, 17.059], [-2.575, 3.863, 17.168], [0.574, 3.252, 17.169], [-4.346, 2.609, 17.158], [2.345, 4.506, 17.167], [-2.117, 7.034, 19.493], [-2.565, 3.869, 19.509], [1.006, 6.398, 19.488], [-5.246, 7.66, 19.476], [-5.69, 4.5, 19.461], [-8.355, 8.29, 19.474], [-8.798, 5.132, 19.475], [0.566, 3.243, 19.513], [-11.929, 5.761, 19.495], [-7.022, 6.398, 19.505], [-3.457, 8.915, 19.461], [-3.905, 5.766, 19.437], [-10.136, 7.02, 19.461], [-6.577, 9.557, 19.47], [-1.223, 1.978, 19.466], [2.347, 4.5, 19.522], [-4.351, 2.614, 19.501], [-0.776, 5.139, 19.452], [-3.907, 5.765, 21.76], [-4.347, 2.611, 21.785], [-0.776, 5.14, 21.764], [-7.026, 6.394, 21.801], [-3.452, 8.924, 21.779], [-10.135, 7.024, 21.798], [-6.583, 9.552, 21.798], [-1.224, 1.975, 21.781], [2.348, 4.509, 21.812], [-8.804, 5.128, 21.803], [-5.245, 7.664, 21.812], [-5.689, 4.509, 21.75], [-11.924, 5.77, 21.813], [-8.359, 8.287, 21.77], [1.01, 6.395, 21.772], [0.564, 3.242, 21.836], [-2.118, 7.03, 21.807], [-2.564, 3.869, 21.821]]}}], "notes_on_the_results": {"notes": ["at hole barriers under 0.02 eV the Fermi level is inside r²SCAN's own valence band, whose holes may hold the barrier up", "the search could add or remove atoms at the chemical potentials given, as if from a reservoir, and the interface energy includes what that gained; had the two crystals been their only source, with pure elements left over, the same cells would give 2.02 J/m², or less if those elements reacted in turn"]}, "run_times": ["structure search with the learned potential PET-MAD, 4 runs (96 to 212 atoms): 603 to 1,325 s each on 16 vCPUs (AMD EPYC).", "r²SCAN relaxation in our DFT code, 3 runs (211 to 212 atoms): 250 to 566 s each on 60 vCPUs (AMD EPYC).", "r²SCAN single point in our DFT code (212 atoms): 586 s on 60 vCPUs (AMD EPYC).", "r²SCAN relaxation in our DFT code (96 atoms): 51 s on 16 vCPUs (AMD EPYC).", "r²SCAN single point in our DFT code (96 atoms): 213 s on 16 vCPUs (Intel Xeon).", "r²SCAN single point in our DFT code, 2 runs (211 to 212 atoms): 192 to 510 s each on 60 vCPUs (AMD EPYC)."]}